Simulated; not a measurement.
{"formula": "YB6", "space_group": "Pm-3m", "property": "the elastic constants, and the bulk, shear and Young's moduli, in a hybrid", "method": {"name": "small strains in a hybrid, starting from the crystal as relaxed in r²SCAN0", "program": "dft", "run_in": "r²SCAN0", "as_run": ["The DFT code strained the relaxed crystal in r²SCAN0. Its stresses are corrected for a coarse k-mesh by runs of r²SCAN. r²SCAN has next to no gap there, so that correction is rough. With unscreened exchange a metal's shear constants may be further off."], "in_general": "The crystal is strained slightly along each independent direction, in the hybrid that relaxed it and its own magnetic order. Each cell's atoms are relaxed on a coarse k-mesh, and r²SCAN's change of stress on a fine one corrects for that, except in a magnetic or correlated insulator, or where a strain nearly closes r²SCAN's gap. The moduli are Hill's means at 0 K. The DFT code relaxes the crystal and each strained cell's atoms, and gives the stresses. Our own scripts combine them and fit the constants.", "caveats": ["Those differ slightly, which adds to the error of any difference between the runs, and can by itself fail a check."]}, "caution": "Some of these results are doubtful; see the notes after them.", "structure": {"cell": {"a": 4.077}, "sites": [["Y", "1a", 0, 0, 0], ["B", "6f", 0.1995, 0.5, 0.5]], "relaxed_in": "r²SCAN0", "starting_structure": "a calculated one from the Materials Project"}, "values": {"bulk_modulus_in_GPa": 185, "shear_modulus_in_GPa": 82, "Young's_modulus_in_GPa": 215}, "notes_on_the_results": {"notes": ["The DFT code strained the relaxed crystal in r²SCAN0. Its stresses are corrected for a coarse k-mesh by runs of r²SCAN. r²SCAN has next to no gap there, so that correction is rough. With unscreened exchange a metal's shear constants may be further off.", "Elastic constants in GPa (atoms relaxed under strains of about 2%): C₁₁ = 497, C₁₂ = 29.6, C₄₄ = 33.4.", "A polycrystal, by Hill's mean: bulk modulus 185 GPa, shear modulus 82.1 GPa, Young's modulus 215 GPa, Poisson's ratio 0.31. The crystal is so anisotropic that the mean is only a rough guide, since Reuss's and Voigt's bounds put the shear modulus between 50.8 and 113 GPa.", "With 500 k-points on the coarse mesh in place of 256, the bulk and shear moduli are 185 and 84.1 GPa, and single strains' stiffnesses move by up to 7%.", "Held at the hybrid's lattice and not its own, and with its atoms relaxed, r²SCAN gives a bulk modulus of 186 GPa and a shear modulus of 87.9 GPa."], "on_the_method": {"caveats": ["With 500 k-points on the coarse mesh in place of 256, the bulk and shear moduli are 185 and 84.1 GPa, and single strains' stiffnesses move by up to 7%."]}}, "run_times": {"this_calculation": ["r²SCAN relaxation in a fixed cell for the elastic constants, 3 runs (7 atoms, 17×17×17 k-mesh): from 10 s (3 steps) to 48 s (5 steps) on 16 vCPUs (Intel Xeon), summing to 1.7 min.", "r²SCAN0 relaxation in a fixed cell for the elastic constants, 2 runs (7 atoms, 256 k-points, 3 steps): 51 s to 1.8 min each on 16 vCPUs.", "r²SCAN single point for the elastic constants, 4 runs (7 atoms): from 4 s (256 k-points) to 5 s (500 k-points) on 4 vCPUs (AMD EPYC), summing to 18 s.", "r²SCAN single point for the elastic constants, 2 runs (7 atoms, 17×17×17 k-mesh): 5 to 6 s each on 16 vCPUs.", "r²SCAN0 single point for the elastic constants, 2 runs (7 atoms, 500 k-points): 40 s to 1.7 min each on 16 vCPUs.", "Together these used 1.8 vCPU-hours."]}}